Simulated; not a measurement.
{"formula": "K2(OH)Cl", "space_group": "P2_1/m", "property": "Bader charges", "method": {"name": "r²SCAN, with Bader's analysis of the density", "program": "our DFT code", "known_error": "In our tests on over 100 crystals, our DFT code's and VASP's mean charges of an element differed by 0.01 e in the median, and by about 0.3 e at most, in perchlorates, where our DFT code's match a calculation with all the electrons."}, "notes": ["A Bader charge is not an oxidation state: in a salt it's usually smaller, and in an alloy it also counts how the atoms share the space.", "Our own script averages the atoms' charges, and gives any maximum of the density on a bond between two like atoms of a non-metal or metalloid to those atoms.", "The remaining notes are on the crystal's structure and ground state.", "The gap in r²SCAN is typically 20 to 30% too narrow, by our tests."], "values": {"mean_charges_e": {"K": 0.85, "O": -1.34, "H": 0.5, "Cl": -0.85}, "mean_basin_volumes_Å3": {"K": 21.2, "O": 20.7, "H": 3.7, "Cl": 37.7}}, "structure": {"cell": {"a": 6.401, "b": 4.204, "c": 8.165, "beta": 107.49}, "sites": [["K", "2e", 0.2181, 0.25, 0.46], ["K", "2e", 0.2109, 0.25, 0.891], ["O", "2e", 0.8035, 0.25, 0.326], ["H", "2e", 0.6457, 0.25, 0.2843], ["Cl", "2e", 0.6847, 0.25, 0.8032]], "relaxed_in": "r²SCAN", "starting_structure": "a calculated one, made by putting other elements into a structure from the Materials Project or the Crystallography Open Database and relaxing it with the learned potential PET-OMat"}, "ground_state": {"method": "r²SCAN", "program": "our DFT code", "energy_above_hull_meV_per_atom": 8, "magnetic_order": "none"}, "run_times": {"this_property": ["Our DFT code, r²SCAN single point with Bader charges (10 atoms, 180 k-points): 31 s on 4 vCPUs (Intel Xeon)."]}}